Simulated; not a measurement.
{"formula": "KHgScF6", "space_group": "P-31c", "property": "effective masses", "method": {"name": "r²SCAN without spin–orbit coupling or phonons, as the bare bands' conductivity masses, averaged over each edge's carriers at 300 K", "program": "The DFT code and BoltzTraP2 26.3.1", "known_error": "We have no test on bands as narrow as its holes', whose masses depend strongly on the functional, and whose real carriers often hop as small polarons, while in our tests the electrons' masses of 12 semiconductors were 8% off HSE06's."}, "notes": ["A carrier's mass is the harmonic mean over directions.", "The distance to the next band is the least at one k-point, among the states within 0.1 eV of the edge.", "Spin–orbit coupling on its heavy atoms can change the masses markedly.", "Values are capped at 50 mₑ. A heavier mass is only rough, and the interpolation's noise can make it far too light.", "The remaining notes are on the crystal's structure and ground state.", "The gap of a halide in r²SCAN is typically 25 to 35% too narrow, by our tests.", "With spin–orbit coupling a gap in r²SCAN is usually too narrow, so it needn't be nearer the real one than the gap without."], "values": {"electron_mass_mₑ": 0.97, "electron_masses_by_direction_mₑ": {"in the ab plane": 0.87, "along c": 1.2}, "electron_density_of_states_mass_mₑ": 0.95, "effective_density_of_conduction_states_at_300_K_per_cm3": 2.3e+19, "conduction_bottom_at": "Γ", "distance_to_the_next_conduction_band_eV": 0.3, "hole_mass_mₑ": 17, "hole_masses_by_direction_mₑ": {"in the ab plane": 11, "along c": "over 50"}, "hole_density_of_states_mass_mₑ": 22, "effective_density_of_valence_states_at_300_K_per_cm3": 2.6e+21, "valence_top_at": "Γ", "distance_to_the_next_valence_band_eV": 0.0}, "structure": {"cell": {"a": 5.888, "c": 10.543}, "sites": [["K", "2b", 0, 0, 0], ["Hg", "2c", "1/3", "2/3", 0.25], ["Sc", "2d", "2/3", "1/3", 0.25], ["F", "12i", 0.0361, 0.3897, 0.6446]], "relaxed_in": "r²SCAN", "starting_structure": "a calculated one from the Alexandria database"}, "ground_state": {"method": "r²SCAN", "program": "dft", "energy_above_hull_meV_per_atom": 54, "magnetic_order": "none"}, "notes_on_the_results": {"notes": ["Holes, whose edge lies at Γ: 11.3 mₑ in the ab plane and 300 along c, with a harmonic mean of 16.7. Their density-of-states mass, with all bands and valleys, is 22.2 mₑ. Two bands meet at the edge, to within 5 meV."]}, "run_times": {"this_property": ["r²SCAN single point with band energies, 2 runs (18 atoms, 48 k-points): 14 s (bands at 3 k-points) and 22 s (bands at 28 k-points) on 4 vCPUs (Intel Xeon).", "r²SCAN single point with band energies, 4 runs (18 atoms, 48 k-points): from 9 s (bands at 50 k-points) to 26 s (bands at 320 k-points) on 16 vCPUs (Intel Xeon), summing to 74 s.", "BoltzTraP2, band interpolation and Boltzmann transport (18 atoms, 6 bands, 116 irreducible k-points): 8 s on 4 vCPUs (AMD EPYC).", "Together these used 23 vCPU-minutes."]}}